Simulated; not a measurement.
{"material": "amorphous Ge₄₁As₂₀Sn₈Te₃₁", "nominal_atomic_percent": {"As": 20.0, "Ge": 41.0, "Sn": 8.0, "Te": 31.0}, "how_its_cells_were_made": "A learned potential (a NEP) cooled 6 melts of about 100 atoms (starting temperature 1200 K) at 0.7 K/ps, under 0.3 GPa, and another, PET-MAD, annealed them. VASP, in r²SCAN+rVV10 without spin, then relaxed each glass's atoms and volume at 0 K. The melts were cooled under a load, which was chosen to bring six trial glasses near their measured densities. So fast a quench leaves more disorder than a real glass has, and the composition may really crystallise or unmix.", "cell": "Number 6 of 6. One cell's values scatter about the glass's.", "atoms_in_the_cell": {"As": 20, "Ge": 41, "Sn": 8, "Te": 31}, "structure": {"method": "A learned potential's quench, last relaxed in r²SCAN+rVV10 by our DFT code.", "cubic_cell_side_angstrom": 14.081, "positions_angstrom": {"As": [[5.51, 10.51, 0.49], [0.83, 11.79, 9.33], [2.43, 12.41, 12.08], [8.36, 11.76, 6.79], [9.38, 7.87, 7.64], [12.66, 5.32, 3.18], [1.81, 8.83, 3.73], [13.92, 10.02, 10.78], [3.96, 11.35, 2.24], [13.75, 6.86, 1.57], [12.77, 7.88, 8.3], [3.47, 7.15, 0.38], [0.02, 5.22, 13.89], [0.31, 11.33, 12.84], [13.77, 1.02, 12.39], [13.17, 11.85, 7.55], [2.06, 9.37, 7.56], [1.48, 9.68, 0.17], [1.38, 5.67, 6.71], [10.01, 4.76, 13.57]], "Ge": [[10.06, 13.29, 10.12], [8.03, 8.92, 3.89], [3.09, 11.08, 6.15], [12.04, 6.0, 12.83], [3.52, 10.44, 13.09], [1.99, 1.98, 12.1], [12.43, 1.39, 3.57], [5.05, 4.17, 12.53], [10.0, 7.84, 2.7], [9.04, 0.73, 3.42], [7.15, 1.32, 5.02], [0.45, 6.3, 9.09], [1.83, 3.25, 7.99], [1.98, 6.83, 2.32], [1.77, 6.5, 12.7], [2.36, 7.7, 5.83], [2.42, 4.71, 3.53], [2.99, 0.11, 13.77], [4.31, 4.44, 5.13], [8.73, 11.31, 13.15], [11.31, 6.56, 6.76], [13.81, 9.58, 6.81], [2.76, 4.4, 11.68], [13.51, 9.0, 4.37], [8.95, 5.89, 1.46], [7.54, 6.25, 7.97], [1.55, 8.12, 10.7], [6.81, 12.7, 0.17], [4.86, 10.6, 4.41], [9.69, 9.32, 0.52], [4.7, 4.99, 0.72], [1.32, 11.33, 2.16], [11.82, 2.34, 11.57], [0.05, 14.03, 10.2], [6.39, 2.08, 12.54], [11.77, 7.24, 4.42], [4.68, 6.91, 5.72], [0.31, 4.61, 4.78], [6.86, 4.55, 1.98], [7.95, 9.41, 6.35], [6.51, 3.73, 4.31]], "Sn": [[9.53, 0.7, 0.3], [10.5, 11.03, 4.77], [7.31, 12.64, 9.29], [8.42, 4.35, 9.86], [2.05, 0.82, 3.72], [6.28, 12.77, 5.34], [10.52, 3.71, 6.64], [10.48, 8.54, 10.14]], "Te": [[8.14, 5.48, 5.45], [5.5, 13.74, 12.05], [4.51, 12.73, 7.67], [5.8, 8.45, 7.63], [4.04, 8.95, 10.97], [6.9, 2.05, 1.1], [11.93, 0.8, 8.91], [8.85, 1.87, 11.55], [10.85, 13.86, 5.18], [12.16, 4.81, 10.42], [13.55, 2.37, 5.87], [6.13, 2.93, 8.77], [11.6, 2.83, 0.31], [8.28, 1.52, 7.4], [10.93, 11.07, 8.77], [12.59, 10.78, 2.67], [7.81, 10.17, 10.9], [2.92, 3.19, 1.49], [4.64, 13.8, 2.64], [11.04, 12.66, 12.56], [5.53, 8.06, 3.42], [6.57, 5.92, 11.36], [0.69, 13.83, 1.25], [8.23, 11.36, 2.85], [10.28, 3.13, 3.72], [1.14, 12.47, 5.16], [7.75, 7.66, 14.0], [11.85, 8.62, 13.05], [3.65, 4.86, 9.23], [2.42, 1.03, 9.62], [3.74, 2.2, 6.33]]}}, "density": {"method": "The volume that VASP's r²SCAN+rVV10 gave after the learned potential's quench.", "known_error": "It was about 4% under the measured density in 32 chalcogenide glasses and films.", "g_per_cm3": 5.58}, "thermal_conductivity": {"method": "Calculated by the harmonic theory of Allen and Feldman, in r²SCAN+rVV10 without spin, by our plane-wave PAW DFT code. That relaxed the cell's atoms again at its volume, to 0.003 eV/Å, and found its force constants by perturbation theory, at 300 eV and Γ. They were interpolated to 4×4×4 wavevectors. The long-ranged forces of the Born charges are left out in this cell, where the filled and empty levels at that k-point, which may be a defect's, lie within 0.5 eV, and the levels there are smeared by 0.05 eV. A mode's diffusivity sums its couplings to the others by the heat flux, and we gave that sum's delta function a Gaussian's standard deviation of 0.38 meV, which is four spacings of the lower half of the modes. The modes have Bose–Einstein statistics, and the structure is frozen at every temperature. Anharmonicity, the long free paths of sound waves, any electrons' heat and a film's interfaces are left out.", "known_error": "It usually reads low, and it failed its check on changes. For about 35 chalcogenide glasses and films at room temperature, it gave a median of about 0.75 of the measured value, and 0.6 to 1.15 for eight in ten. Most bulk selenides read about 0.7, as did Ge₂Sb₂Te₅, the best-measured film, while one laboratory's films and two Te-rich glasses mostly read high. It followed the changes among bulk Ge–Ga–Se glasses, but among like tellurides it did worse than assuming none. Other temperatures are unchecked, and many such glasses soften or crystallise below 600 K.", "at_300_k_w_per_m_k": 0.196, "along_x_y_and_z_at_300_k_w_per_m_k": [0.202, 0.186, 0.2], "by_temperature_w_per_m_k": {"100 K": 0.177, "150 K": 0.188, "200 K": 0.192, "250 K": 0.195, "300 K": 0.196, "400 K": 0.197, "500 K": 0.198, "600 K": 0.198}}, "run_times": ["r²SCAN+rVV10 relaxation, perturbation theory and Allen–Feldman sums in our DFT code (100 atoms): 767 s on 16 vCPUs (AMD EPYC)."]}